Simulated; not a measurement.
{"fragment": "Mo(PF3)5", "formula": "MoP5F15", "face": "β-Mo₂N(001)", "about": "Part of a network of reactions for the thermal atomic layer deposition of Mo2N on itself. The slab was cut from the crystal at rev-vdW-DF2's lattice (a = 4.244, c = 7.987 Å), and is 10.3 Å thick, with its lowest 67% of atoms held and Mo and N outermost. In rev-vdW-DF2 it had the lowest surface energy of 12 endings with the film's own formula, of 8 low-index faces that aren't polar, each in its smallest cell. In rev-vdW-DF2's tests of this slab with Cl, CO and an adatom, a finer k-mesh than the energies' moved an energy of adsorption by up to 0.03 eV (1.3%), a wider cell (where the site was the same) by 0.01 eV (0.4%), and more held layers by 0.01 eV (0.6%), where the percentages are of those energies' mean size. In rev-vdW-DF2 3.5% of the bulk crystal's phonon modes are imaginary, down to 125i cm⁻¹, so it may distort, though this slab didn't. By that functional's static energies this ending would take up more N wherever the film is stable, so a lone fragment here binds to a face that would probably be partly covered. Vibrations are taken on a rigid slab, so by the reduced mass the stretch of a bond to one of its N, other than H's, can be a quarter or more too low. The film is taken to be this form of the crystal, though it may grow in another, or be amorphous.", "method": "Plane-wave PAW DFT. rev-vdW-DF2 made the structures and vibrations, from starts that learned potentials proposed, and r²SCAN+rVV10, optB88-vdW and RPBE are single points on those structures. optB88-vdW is close kin to rev-vdW-DF2, so their agreement shows little, and RPBE has no dispersion, so it binds large fragments too weakly. A star marks what is adsorbed. Each fragment is alone in its cell on a clean face, where a film that grows is crowded and rough. Energies are electronic, with no zero-point energy unless they say so. The slab is Mo108N54, with its lowest 108 atoms held, in a cell of 1.62 nm² by 30 Å, with a dipole correction. Its k-mesh is 2×2 shifted for structures and 2×2 shifted for energies, which are extrapolated from a Gaussian smearing of 0.2 eV. Each energy had a search for lower electronic states. rev-vdW-DF2's also tested for a magnet, and the other methods have spin only where it found one. Free molecules and solids were relaxed in rev-vdW-DF2 too, in cells and meshes of their own, and each method has one cutoff for them and the slab. Atoms count as bonded within 1.22 times the sum of their covalent radii plus 0.1 Å, and hollows of different stacking aren't told apart. Wavenumbers are with the slab held still, so by the reduced mass the stretch of a bond to one of its atoms is too low, by up to about half where that atom is much the lighter.", "search": "The learned potential PET-MAD relaxed 112 starts, which were made by docking it at random sites. It then tried 96 changes to the lowest. Another learned potential relaxed 144 more starts. DFT relaxed 4 of the proposed structures.", "known_errors": ["Against 9 binding energies of H, O and small molecules on Ru, Rh and Ir, derived from measurements, the mean absolute error was 0.33 eV (29% of the mean size) in rev-vdW-DF2, 0.49 (43%) in r²SCAN+rVV10, 0.33 (29%) in optB88-vdW and 0.29 (25%) in RPBE. In rev-vdW-DF2, all of them were too strong. RPBE's error is mostly that of NH₃ and two alkanes, which it binds too weakly or not at all. In rev-vdW-DF2, 7 differences between them of over 0.2 eV (0.61 on average) were 25% off, and 100% had the right sign. So rev-vdW-DF2 missed our pass mark (0.2 eV and 25%, with differences under 50% off and 85% right in sign). Trends between faces are barely tested. No measured case had a halogen, a precursor or a large ligand, or was on Mo or a compound.", "In all 26 whole reactions that were checked against tabulated enthalpies (of metal halides, carbonyls and RuO₄), all four methods put the way from the gaseous precursor to the film too far uphill, by a mean 1.6 to 1.9 eV a molecule (47% to 57% of the mean size). Their spread doesn't show this error, and how it's shared among the steps is unknown.", "A random 75 early fragments were searched again, about three times as hard and from another seed. In rev-vdW-DF2 that found a state over 0.1 eV lower (3% of a mean formation energy) in 6 of them, by at most 0.8 eV. The larger ones among them had had about 50 to 65 starts on PET-MAD, where later ones have 112."], "first_starts_that_became_something_else_on_PET-MAD": {"Mo(PF2)2(PF3)3* + 2 F*": 18, "Mo(PF2)(PF3)4* + F*": 9, "Mo(PF2)3(PF3)2* + 3 F*": 7, "Mo(PF2)(PF)F(PF3)3* + 2 F*": 5, "others": 54}, "formation_energy_eV": {"reaction": "Mo(solid) + 15 HF(g) + 5 PH3(g) → Mo(PF3)5* + 15 H2(g)", "rev-vdW-DF2": -11.56, "r²SCAN+rVV10": -13.34, "optB88-vdW": -12.6, "RPBE": -6.36, "range": "6.98 eV, 64% of their mean size (1.78 eV without RPBE)", "signs": "agree"}, "in_rev-vdW-DF2": {"bonded": "Mo to 2 Mo; F to 1 Mo (×4)", "bonds_to_the_slab_Å": {"Mo1–Mo(s)": [3.39, 3.46], "F5–Mo(s)": [2.27], "F8–Mo(s)": [2.31], "F17–Mo(s)": [2.32], "F20–Mo(s)": [2.27]}, "own_bonds_Å": {"Mo1–P3": 2.33, "F2–P3": 1.59, "P3–F4": 1.59, "P3–F5": 1.68, "Mo1–P7": 2.34, "F6–P7": 1.59, "P7–F8": 1.67, "P7–F9": 1.59, "Mo1–P11": 2.31, "F10–P11": 1.59, "P11–F12": 1.58, "P11–F13": 1.58, "Mo1–P15": 2.33, "F14–P15": 1.58, "P15–F16": 1.58, "P15–F17": 1.67, "Mo1–P19": 2.31, "F18–P19": 1.59, "P19–F20": 1.68, "P19–F21": 1.58}, "bader_charge_e": -1.1, "bader_charges_e": {"Mo1": 0.49, "F2": -0.79, "P3": 2.0, "F4": -0.82, "F5": -0.8, "F6": -0.82, "P7": 2.01, "F8": -0.81, "F9": -0.79, "F10": -0.79, "P11": 2.26, "F12": -0.79, "F13": -0.79, "F14": -0.8, "P15": 2.06, "F16": -0.78, "F17": -0.81, "F18": -0.79, "P19": 2.04, "F20": -0.81, "F21": -0.8}, "work_function_eV": {"clean": 4.16, "with_it": 4.79}, "d_band_centre_of_the_bonded_atoms_when_clean_eV": -0.31, "largest_move_of_a_slab_atom_Å": 0.17, "wavenumbers_cm-1": "20 27 34 36 49 68 71 77 80 86 92 98 105 106 128 142 148 151 176 188 194 204 206 208 210 214 216 217 222 230 293 295 312 322 332 333 366 371 376 382 392 403 409 485 489 491 494 507 551 555 571 617 764 769 771 776 782 789 808 820 825 838 863", "poses_and_their_eV_above_it_on_the_structures_mesh": [["Mo to 2 Mo; F to 1 Mo (×4)", 0.0], ["Mo to 1 Mo; F to 1 Mo (×4)", 0.19], ["Mo to 1 Mo; F to 1 Mo (×4)", 0.2]], "structure_Å": "Mo1 0.00 0.00 2.87; F2 -3.09 -0.37 4.20; P3 -2.33 0.03 2.85; F4 -3.25 1.30 2.58; F5 -3.27 -1.08 2.01; F6 1.30 -3.26 2.58; P7 0.02 -2.34 2.83; F8 -1.07 -3.24 1.95; F9 -0.41 -3.12 4.15; F10 -0.94 1.19 5.87; P11 -0.17 -0.02 5.17; F12 1.11 0.01 6.09; F13 -0.92 -1.17 5.94; F14 3.26 -1.21 2.96; P15 2.32 0.06 2.99; F16 3.01 0.75 4.25; F17 3.25 0.99 1.96; F18 0.76 2.97 4.30; P19 0.07 2.31 3.03; F20 1.00 3.27 2.01; F21 -1.20 3.25 3.00; Mo(s) -1.12 0.90 -0.27; Mo(s) 0.95 -1.11 -0.19; Mo(s) -3.36 -1.17 -0.26; Mo(s) -1.16 -3.31 -0.36; Mo(s) 3.10 0.95 -0.35; Mo(s) 0.95 3.09 -0.25"}, "doubts": ["Some of these results are doubtful; see the notes after them."], "notes_on_the_results": {"doubts": ["In DFT 1 of its 4 starts didn't stay whole, and the lowest of those became Mo(PF2)(PF3)4* + F*, so this minimum may be a high and short-lived one, whose energy is no guide to how strongly the face binds it."]}, "run_times": ["a search for a fragment's poses with the learned potential PET-MAD (183 atoms): 3,510 s on 16 vCPUs (AMD EPYC).", "relaxations with a learned potential, and not DFT (183 atoms): 50 s on one shared H100.", "rev-vdW-DF2 relaxation of a slab, 5 runs (162 to 183 atoms): 446 to 3,443 s each on 16 vCPUs (AMD EPYC, Intel Xeon).", "rev-vdW-DF2 single point on a slab, with a search for lower electronic states, 3 runs (162 to 183 atoms): 199 to 1,416 s each on 16 vCPUs (AMD EPYC, Intel Xeon).", "r²SCAN+rVV10 single point on a slab, with a search for lower electronic states, 2 runs (162 to 183 atoms): 519 to 834 s each on 16 vCPUs (Intel Xeon).", "optB88-vdW single point on a slab, with a search for lower electronic states, 2 runs (162 to 183 atoms): 121 to 149 s each on 16 vCPUs (AMD EPYC).", "RPBE single point on a slab, with a search for lower electronic states, 2 runs (162 to 183 atoms): 101 to 124 s each on 16 vCPUs (AMD EPYC, Intel Xeon).", "rev-vdW-DF2 force constants of an adsorbate by finite differences in the DFT code, 4 runs (183 atoms): 1,757 to 4,126 s each on 16 vCPUs (AMD EPYC, Intel Xeon)."]}